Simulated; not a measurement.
{"formula": "Y4FeGa", "space_group": "P-1", "property": "Bader charges", "method": {"name": "r²SCAN, with Bader's analysis of the density", "program": "our DFT code", "known_error": "In our tests on over 100 crystals, our DFT code's and VASP's mean charges of an element differed by 0.01 e in the median, and by about 0.3 e at most, in perchlorates, where our DFT code's match a calculation with all the electrons."}, "notes": ["Sites are numbered by element in the order of the structure's list, and are given only where an element's atoms differ by 0.05 e or more.", "A Bader charge is not an oxidation state: in a salt it's usually smaller, and in an alloy it also counts how the atoms share the space.", "Our own script averages the atoms' charges, and gives any maximum of the density on a bond between two like atoms of a non-metal or metalloid to those atoms.", "Electrons between the atoms, as in an electride, count as an atom's unless the density has a maximum there.", "The remaining notes are on the crystal's structure and ground state.", "r²SCAN puts the magnetic metals Cr, Fe and Co too low in energy beside many of their compounds, so one that has been made can seem unstable, most of all where that element is among its competing phases.", "r²SCAN can give a metal moments that are too large, or that the real one lacks, and can choose the wrong order."], "structure": {"cell": {"a": 6.083, "b": 7.472, "c": 7.879, "alpha": 112.68, "beta": 101.65, "gamma": 96.79}, "sites": [["Y", "2i", 0.0254, 0.2698, 0.4358], ["Y", "2i", 0.0962, 0.2239, 0.8594], ["Y", "2i", 0.4077, 0.6138, 0.2798], ["Y", "2i", 0.4382, 0.0754, 0.2088], ["Fe", "2i", 0.2974, 0.9987, 0.4965], ["Ga", "2i", 0.2387, 0.638, 0.8851]], "relaxed_in": "r²SCAN", "starting_structure": "a calculated one from the Alexandria database"}, "values": {"mean_charges_e": {"Y": 1.12, "Fe": -2.16, "Ga": -2.31}, "charges_of_unlike_sites_e": {"Y1": 1.01, "Y2": 1.19, "Y3": 1.23, "Y4": 1.04}, "mean_basin_volumes_Å3": {"Y": 22.1, "Fe": 29.5, "Ga": 39.9}}, "ground_state": {"method": "r²SCAN", "program": "our DFT code", "energy_above_hull_meV_per_atom": 110, "magnetic_order": "antiferromagnetic"}, "notes_on_the_results": {"notes": ["The remaining notes are on the crystal's structure and ground state.", "The crystal's relaxation began in space group C2/c with 12 atoms in the primitive cell, and didn't keep that symmetry."]}, "run_times": {"this_property": ["Our DFT code, r²SCAN single point with Bader charges (24 atoms, 144 k-points, spin-polarised): 2.6 min on 16 vCPUs (AMD EPYC)."]}}